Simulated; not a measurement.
{"property": "core-level binding energies and their shifts (XPS)", "surface": "dried amorphous SiO₂, with strained, exposed Si and 1.4 free OH per nm²", "species": "EtSH (ethanethiol), adsorbed whole. Its S is bonded to 1 Si of the surface.", "structure_from": "r²SCAN+rVV10 in our DFT code relaxed it, after a search with a learned potential. It's the lowest structure found in which the adsorbate stays whole, but the search also met a lower product of a reaction.", "series": ["Core levels after adsorption of H2S and the thiols, RSH, on dried amorphous SiO₂, with strained, exposed Si and 1.4 free OH per nm², changing the group R", "Core levels after adsorption of ethyl compounds, EtX, on dried amorphous SiO₂, with strained, exposed Si and 1.4 free OH per nm², changing the head group X", "Core levels after adsorption of EtSH on amorphous SiO₂, changing how the surface is ended"], "slab": "The slab was cut from a glass that the learned potential PET-MAD-S 1.6 quenched from the melt, and that r²SCAN+rVV10 relaxed to zero stress. Its lower part is held, and the cut bonds there are capped with H or OH. That potential chose which silanols to condense, and annealed the top, and r²SCAN+rVV10 then chose among several forms. Here its cell has 58 O, 29 Si, 14 H, 2 C and S in all, on 1.45 nm², which makes 0.69 of the added species per nm². This is one patch of 1.5 nm² of one glass, whose sites differ from each other and from other patches'. It has strained small rings, and hollows about 5 Å deep. Its two silanols are a vicinal pair, with no hydrogen bond. One top Si is strongly flattened, and may be unusually reactive. The clean face is metastable, as a rearranged form of a slab of 95 atoms lies about 2.4 eV lower in r²SCAN+rVV10.", "definition": "A binding energy is the energy that takes one electron out of that atom's core shell, with the other electrons relaxed and the nuclei held, as in the main line of an X-ray photoelectron spectrum (XPS). It counts from the clean face's vacuum level, with the substrate's own lines held where they are on the clean face, as spectra are aligned in practice. A measured spectrum counts from the sample's Fermi level, and so lies several eV lower, so it's the distances between the lines here, the substrate's included, that compare with one. A shift is this line less the other, so that a positive one is a higher binding energy. Its initial-state part is the change in the depth of the shell's Kohn–Sham level without a hole, and its final-state part is the rest, which is negative where the hole is better screened. Satellites, multiplets and vibrations are left out.", "method": "Plane-wave PAW DFT in VASP 6.6.1, in r²SCAN, HSE06 and PBEsol, all on that one structure, with a cutoff of 450 eV, real-space projectors, Gaussian smearing of 0.05 eV, the Γ point, and the Coulomb kernel cut off across the vacuum. The PAW files are O, Si_GW, H, C and S_GW. Each energy is the difference of two self-consistent total energies, with and without the hole (ΔSCF). The hole is spherical and has no spin, and the rest of the core is frozen. The runs have no spin. The electron leaves the slab. Our own classical correction turns the thin slab, with a hole in every cell, into a thick solid with one hole. It treats the hole as a charge in a layered dielectric (after Komsa and Pasquarello, Phys. Rev. Lett. 110, 095505, 2013), whose permittivity is the slab's own answer to a field in r²SCAN. With a hole the bands' fillings are held, with few or no empty bands, so VASP's warnings of too few bands and of their order are expected. The energy is minimised until a step gains under 3 meV, or for at most 16 steps (twice, if those still gain over 30), in PBEsol from the ground state's orbitals, and then in each other functional from the last one's. That aims at the state which grows out of the ground state, though where the hole pulls an empty level down, electrons can drift into it. Charges are Bader's, from critic2, and count the hole's own. They're only a rough guide to a shift, since a hole makes its atom's basin swell, and the border between two atoms of one element moves easily. So a species' gain of Bader electrons overstates what the hole draws from the slab, most of all where its atom is bonded to the surface. A bond here is a distance within about 0.4 Å of the sum of two covalent radii.", "scale": "The calculation gives only differences, so each functional is made to match one measured line of each element, which no shift depends on: S 2p3/2 at 170.2 eV in H2S gas (as given by Jolly, 1980); C 1s at 290.84 eV in CH4 gas (as given by Wang and Chong, 2025); Si 2p3/2 at 107.1 eV in SiH4 gas (our estimate from the 107.3 eV that Ozaki et al., 2016 give for Si 2p, which we take for the doublet's centre); O 1s at 539.9 eV in H2O gas (as given by Ozaki et al., 2016).", "known_errors": "Our lab check was on OH, water and small molecules on oxides, half of them on TiO₂. r²SCAN missed 14 measured shifts between two lines of one element in one sample by 0.30 eV on average, or 11% of their mean size (HSE06 by 0.31 eV and PBEsol by 0.29 eV), and by 1.1 at most, and had the right sign in 14 of the 14 of 0.2 eV or more. It missed 4 distances between lines of unlike elements by 0.34 eV on average, or 0.16% (HSE06 by 0.26 eV and PBEsol by 0.53 eV), and by 0.5 at most. That met our own marks. It had no case like this one, with such a species on this sort of substrate, so these values' errors may be larger. On the molecules by which we chose the PAW files, r²SCAN's shifts differed on average from those of all-electron PySCF, whose whole core relaxes, by 0.29 eV for S (6%; 6 molecules; 0.05 eV in the final-state part alone), 0.05 eV for C (1%; 10 molecules; 0.03 eV in the final-state part alone), 0.18 eV for Si (7%; 6 molecules; 0.11 eV in the final-state part alone) and 0.03 eV for O (2%; 8 molecules; 0.05 eV in the final-state part alone). In tests on a few insulators and semiconductors, a line moved by 0.03 eV on average and 0.16 at most with the holes twice as far apart, at the same coverage (21 holes, in PBEsol); by 0.03 eV on average and 0.10 at most with a thicker slab (9 holes, in PBEsol); by 0.01 eV on average and 0.08 at most with a finer k-mesh (15 holes, in PBEsol); by 0.03 eV on average and 0.13 at most with a cutoff of 600 eV and exact projectors (9 holes, in r²SCAN). Between our thin slabs of one compound, the distance of the substrate's own lines from each other varies by up to about 0.4 eV (0.7 in SrTiO₃). No shift of a surface species from a free molecule was checked against measurements, and such a one also has the error of the face's vacuum level. The lines are for this coverage, and include the field of the species in the other cells. In three PBEsol tests outside metals, a quarter of the coverage moved a line by 0.14 to 0.37 eV, or 14 to 27% of the species' change to the vacuum level. A line also depends on its structure: bonds 0.02 Å shorter moved one molecule's Hf 4f by 0.22 eV.", "substrate": {"about": "Its own lines are of a hole on one atom near the clean slab's middle, which is only 5 Å under its outermost atoms, moved by their initial-state shifts to the mean of that element's atoms there.", "binding_energy_eV": {"Si 2p3/2": {"r²SCAN": 108.81, "HSE06": 108.85, "PBEsol": 108.57}, "O 1s": {"r²SCAN": 538.17, "HSE06": 538.16, "PBEsol": 538.18}}, "standard_deviation_of_those_atoms'_levels_in_r²SCAN_eV": {"Si": 0.18, "O": 0.16}, "electronic_permittivity_in_the_slab's_middle_in_r²SCAN": 2.3, "change_of_the_vacuum_level_from_the_clean_face's_in_r²SCAN_eV": -0.79}, "lines": [{"line": "S 2p3/2", "atom": "S1", "which_is": "S in EtSH, bonded to H and C, and to Si of the surface", "atoms_like_it_with_itself": 1, "bond_lengths_ang": {"H": [1.34], "C": [1.82], "surface Si": [2.35]}, "height_over_the_clean_face's_outermost_heavy_atom_ang": 0.7, "binding_energy_eV": {"r²SCAN": 170.91, "HSE06": 170.97, "PBEsol": 170.84}, "shifts": [{"from": "free EtSH's S bonded to H and C", "eV": {"r²SCAN": 1.73, "HSE06": 1.78, "PBEsol": 1.62}, "initial-state_part_in_r²SCAN_eV": 2.82, "final-state_part_in_r²SCAN_eV": -1.09}], "in_r²SCAN": {"bader_charge_without_and_with_the_hole_e": [-0.1, -0.11], "species'_gain_of_bader_electrons_with_the_hole": 0.18, "correction_for_the_hole's_images_already_included_eV": 2.33}}, {"line": "C 1s", "atom": "C2", "which_is": "C in EtSH, bonded to 2 H, C and S", "atoms_like_it_with_itself": 1, "bond_lengths_ang": {"H": [1.09, 1.09], "C": [1.51], "S": [1.82]}, "height_over_the_clean_face's_outermost_heavy_atom_ang": 0.6, "binding_energy_eV": {"r²SCAN": 292.34, "HSE06": 292.4, "PBEsol": 292.28}, "shifts": [{"from": "free EtSH's C bonded to 2 H, C and S", "eV": {"r²SCAN": 0.8, "HSE06": 0.85, "PBEsol": 0.7}, "initial-state_part_in_r²SCAN_eV": 1.69, "final-state_part_in_r²SCAN_eV": -0.89}], "in_r²SCAN": {"bader_charge_without_and_with_the_hole_e": [-0.1, -1.09], "species'_gain_of_bader_electrons_with_the_hole": 0.14, "correction_for_the_hole's_images_already_included_eV": 2.35}}, {"line": "C 1s", "atom": "C3", "which_is": "C in EtSH, bonded to 3 H and C", "atoms_like_it_with_itself": 1, "bond_lengths_ang": {"H": [1.09, 1.09, 1.09], "C": [1.51]}, "height_over_the_clean_face's_outermost_heavy_atom_ang": -0.1, "binding_energy_eV": {"r²SCAN": 291.34, "HSE06": 291.36, "PBEsol": 291.27}, "shifts": [{"from": "free EtSH's C bonded to 3 H and C", "eV": {"r²SCAN": 0.44, "HSE06": 0.45, "PBEsol": 0.35}, "initial-state_part_in_r²SCAN_eV": 1.3, "final-state_part_in_r²SCAN_eV": -0.86}], "in_r²SCAN": {"bader_charge_without_and_with_the_hole_e": [-0.01, -1.13], "species'_gain_of_bader_electrons_with_the_hole": 0.08, "correction_for_the_hole's_images_already_included_eV": 2.3}}, {"line": "Si 2p3/2", "atom": "Si4", "which_is": "surface Si bonded to 4 O, and to S of the species", "atoms_like_it_with_itself": 1, "bond_lengths_ang": {"O": [1.69, 1.72, 1.73, 1.73], "species S": [2.35]}, "height_over_the_clean_face's_outermost_heavy_atom_ang": -1.5, "binding_energy_eV": {"r²SCAN": 109.25, "HSE06": 109.36, "PBEsol": 109.0}, "shifts": [{"from": "the substrate's own line", "eV": {"r²SCAN": 0.44, "HSE06": 0.51, "PBEsol": 0.42}, "initial-state_part_in_r²SCAN_eV": 0.87, "final-state_part_in_r²SCAN_eV": -0.43}], "in_r²SCAN": {"bader_charge_without_and_with_the_hole_e": [3.16, 3.06], "correction_for_the_hole's_images_already_included_eV": 2.18}}], "agreement_of_the_functionals": {"shifts_whose_sign_they_agree_on": 4, "shifts_whose_sign_they_disagree_on": 0, "their_mean_span": "0.12 eV, or 14% of the shifts' mean size"}, "clean_face's_top_atoms'_binding_energies_in_r²SCAN_eV": ["Si bonded to 4 O, 1.1 Å deep: 109.34"], "structure": {"about": "In Å, with z along the outward normal. The atoms with lines are numbered, and the rest of the species and the slab's nearest atoms follow.", "cell_ang": [[12.048, 0.0, 0.0], [-0.184, 12.041, 0.0], [0.0, 0.0, 22.0]], "atoms": ["S1 0.00 0.00 0.00", "C2 1.78 -0.37 -0.10", "C3 2.61 0.72 -0.75", "Si4 -0.82 0.29 -2.18", "H 3.64 0.39 -0.84", "H 2.23 0.95 -1.75", "H 2.59 1.63 -0.15", "H 1.81 -1.31 -0.65", "H 2.10 -0.58 0.93", "H 0.09 1.30 0.34", "O 0.15 1.29 -3.13", "O -2.33 -0.53 -2.09", "O 0.16 -1.07 -2.60", "O -1.52 1.74 -1.55", "O 2.34 -0.37 -4.10", "O -2.14 0.77 -4.60", "H 1.74 -7.88 -0.74", "O 2.28 -2.73 -3.07", "O 4.84 -0.62 -3.29", "Si -2.85 2.54 -1.94", "Si 1.31 -1.55 -3.66", "Si 0.25 2.02 -4.56", "Si -3.93 -0.16 -2.26", "Si 3.22 -3.69 -2.17", "O 3.93 1.71 -4.30", "O 4.47 -2.70 -1.68", "O 2.08 -4.46 -1.22", "Si 3.87 0.08 -4.40", "O -1.98 -1.86 -4.48", "Si 5.63 -1.82 -2.53", "O -4.05 1.39 -1.68", "O 2.12 -7.00 -0.72", "Si -2.92 -0.63 -4.87", "O 1.60 2.90 -4.68"]}, "run_times": ["the ground state of a slab in VASP, in PBEsol and then r²SCAN and then HSE06, with its answer to a field (104 atoms): 983 s on 16 vCPUs (AMD EPYC).", "a core hole of a slab in VASP, in PBEsol and then r²SCAN and then HSE06, 4 runs (104 atoms): 497 to 534 s each on 16 vCPUs (AMD EPYC, Intel Xeon)."]}